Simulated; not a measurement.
{"formula": "Ga3AlAs4", "space_group": "P-43m", "property": "surface energy and band edges", "of": {"face": "(2 1 1)", "terminations": ["half a plane of Ga2As2, with GaAlAs2 at 1.16 Å beneath it as cut", "half a plane of Ga2As2, with GaAlAs2 at 1.16 Å beneath it as cut"]}, "method": {"name": "r²SCAN on a slab", "program": "dft"}, "notes": ["The cut leaves half of one plane on each side, and a face that ends in a whole plane can have very different values.", "The cut breaks 7.6 Ga–As (2.46 Å) and 2.5 Al–As (2.45 Å) bonds per nm², for the two new faces together.", "The slab's two sides end in the same planes, but their atoms may lie differently, so its energy and stress are their means, and any pair of numbers has one for each.", "The slab is bare and stoichiometric. A learned potential (PET-OMat) chose its cut.", "The remaining notes are on the crystal's structure and ground state.", "The gap in r²SCAN is typically 20 to 30% too narrow, by our tests."], "caution": "Some of these results are doubtful; see the notes after them.", "structure": {"cell": {"a": 5.671}, "sites": [["Ga", "3c", 0, 0.5, 0.5], ["Al", "1a", 0, 0, 0], ["As", "4e", 0.2498, 0.2498, 0.2498]], "relaxed_in": "r²SCAN", "starting_structure": "an ordered model of a disordered alloy, made by putting other elements into a structure from the Materials Project or the Crystallography Open Database and relaxing it with the learned potential PET-OMat", "slab": {"atoms": 64, "thickness_A": 18.5, "surface_cell": {"a": 8.02, "b": 9.82, "gamma": 90.0}}}, "values": {"mean_surface_energy_J_per_m2": null, "ionisation_energy_eV": null, "electron_affinity_eV": null}, "ground_state": {"method": "r²SCAN", "program": "dft", "energy_above_hull_meV_per_atom": 3, "magnetic_order": "none"}, "notes_on_the_results": {"notes": ["As cut, the slab has an electric field inside, from a polar cut or from charge that passes between its sides, and it wasn't relaxed. Another termination of this face needn't have one. Such a field tilts a slab's levels, and makes its energy depend on its thickness. So its figures are unreliable, and none is given as a value."], "on_the_method": {"known_error": "None applies, since it gives no value."}}, "run_times": {"this_property": ["The learned potential PET-OMat, first guess at the structure, which DFT may not use (8 atoms): 8 s on 4 vCPUs (Intel Xeon).", "The learned potential PET-OMat, screening and relaxations of candidate slabs, 4 runs (at most 128 atoms): from 40 s (1 face) to 4.9 min (9 faces) on 16 vCPUs, summing to 7.0 min.", "r²SCAN single point, 7 runs (cell with vacuum): from 25 s (40 atoms, 12 k-points) to 2.9 min (64 atoms, 42 k-points) on 16 vCPUs (AMD EPYC), summing to 9.2 min.", "r²SCAN single point, 12 runs: from 8 s (8 atoms, 72 k-points) to 90 s (48 atoms, 9 k-points, cell with vacuum) on 4 vCPUs (AMD EPYC), summing to 7.0 min.", "r²SCAN relaxation in a fixed cell, 4 runs (cell with vacuum): from 8 s (24 atoms, 9 k-points, 5 steps) to 22 s (40 atoms, 6 k-points, 4 steps) on 16 vCPUs (AMD EPYC), summing to 58 s.", "r²SCAN single point with band energies, 2 runs (cell with vacuum): 25 s (32 atoms, 16 k-points, bands at 20 k-points) and 42 s (40 atoms, 12 k-points, bands at 22 k-points) on 16 vCPUs (AMD EPYC).", "r²SCAN single point with band energies, 2 runs (8 atoms, bands at 1 k-point): 6 s (54 k-points) and 7 s (5×5×5 k-mesh) on 4 vCPUs (AMD EPYC).", "HSE06 single point with band energies (8 atoms, 5×5×5 k-mesh, bands at 1 k-point): 21 s on 16 vCPUs (AMD EPYC).", "HSE06 single point, 2 runs (24 atoms, cell with vacuum): 2.4 min (9 k-points) and 5.1 min (6 k-points) on 16 vCPUs (AMD EPYC).", "Together these used 7.5 vCPU-hours.", "These runs were for 5 cuts of its faces together."]}}